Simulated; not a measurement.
{"formula": "In3GaP4", "space_group": "P-43m", "property": "point defect", "of": {"defect": "V on Ga's site"}, "method": {"name": "HSE06 supercell at one k-point, with the atoms held where r²SCAN left them after a search in PBEsol, and corrected for its size", "program": "VASP 6.6.1, with our DFT code for the band gap and the permittivities, and pydefect 0.10.1 for the correction", "known_error": "Twelve levels of V to Ni in five semiconductors, none an oxide or halide, lay 0.2 eV too near the valence band on average and up to 0.75."}, "notes": ["Where V has a partly filled d or f shell, its levels are less sure, since its structures and spins are r²SCAN's, and a hybrid too can misplace such a shell.", "Only the nearest neighbours are listed, so longer bonds may be left out.", "The remaining notes are on the crystal's structure and ground state.", "The gap in r²SCAN is typically 20 to 30% too narrow, by our tests."], "caution": "Some of these results are doubtful; see the notes after them.", "structure": {"cell": {"a": 5.792}, "sites": [["In", "3c", 0, 0.5, 0.5], ["Ga", "1a", 0, 0, 0], ["P", "4e", 0.2388, 0.2388, 0.2388]], "relaxed_in": "r²SCAN", "starting_structure": "a calculated one from the Alexandria database"}, "values": {"host_band_gap_eV": 1.57, "stable_charges": [0, -1], "transition_levels": [{"charges": "0/-1", "above_valence_band_eV": 1.49, "below_conduction_band_eV": 0.08}]}, "ground_state": {"method": "r²SCAN", "program": "our DFT code", "energy_above_hull_meV_per_atom": 19, "magnetic_order": "none"}, "notes_on_the_results": {"notes": ["Charges from +2 to −4 were calculated, in a supercell of 48 atoms whose images lie 10.0 Å apart. There, at one mean-value k-point, away from Γ, VASP relaxed 32 defect structures with PBEsol, and then, with r²SCAN, the best at each charge that the defect held. A relaxation stops, often at its first step in the second functional, once it is predicted to gain under 4 meV more in the first or 8 meV in the second, and that gain is counted. One that runs out of steps may have up to 50 meV left. The size correction (after Kumagai and Oba) uses a static permittivity of 12.5.", "VASP then ran HSE06 on four of the defect's structures and on the perfect cell, with the atoms held. Those are the states that were stable in r²SCAN or might become so, and the hybrid hasn't tested any other charge. The valence-band top is the perfect cell's highest level, moved by r²SCAN's step from its k-point to the true top, and the gap of 1.6 eV is HSE06's by our DFT code.", "As the Fermi level rises through the gap, the defect's charge goes from 0 to −1. (0/−1) lies 1.49 eV above the valence-band top and 0.08 eV below the conduction-band bottom. No positive state was found to be stable in the gap (though the crossing (+1/0) lies only 0.25 eV inside the valence band).", "Counting from the valence-band top, the study from r²SCAN's energies, in the same gap, has (+1/0) at 0.07 eV; (0/−1) at 1.56 eV.", "At a charge of 0, with two unpaired electrons and 89% of the atoms' spin on one V, it has 4 P at 2.40 Å, where Ga had 4 P at 2.40 Å. At a charge of −1, with three unpaired electrons and 88% of the atoms' spin on one V, it has 4 P at 2.42 Å, where Ga had 4 P at 2.40 Å.", "The level (0/−1) lies so near the conduction-band bottom that the charge −1 may not be stable."]}, "run_times": {"this_property": ["Our DFT code, r²SCAN single point (8 atoms, 54 k-points): 4 s on 4 vCPUs (Intel Xeon 6975P-C).", "Our DFT code, HSE06 single point with band energies (8 atoms, 5×5×5 k-mesh, bands at 2 k-points): 37 s on 16 vCPUs (AMD EPYC).", "Our DFT code, r²SCAN single point with band energies (8 atoms, 5×5×5 k-mesh, bands at 4 k-points): 7 s on 4 vCPUs (AMD EPYC).", "Our DFT code, r²SCAN DFPT Γ-point phonons, permittivity and Born charges with their ground state (8 atoms, 108 k-points, 500-point k-mesh for the density and further k-points of its own for the field's response): 28 s on 16 vCPUs (AMD EPYC).", "pydefect, finite-size charge corrections, 36 runs: 2 to 3 s each on 4 vCPUs (AMD EPYC), summing to 74 s.", "Its runs, timed or not, include those on the perfect crystal, and the semilocal search for the defect's structures."]}}